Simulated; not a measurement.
{"formula": "Y6WO12", "space_group": "R-3", "property": "point defect", "of": {"defect": "W vacancy"}, "method": {"name": "r²SCAN supercell at one k-point, searched from several starting structures in PBEsol, corrected for its size, and set against HSE06's band edges", "program": "VASP 6.6.1, with our DFT code for the band edges and the permittivity, and pydefect 0.10.1 for the correction", "known_error": "This sort of defect wasn't checked systematically, but donors' levels deeper than 0.1 eV were 0.4 eV from measured ones on average, and anion vacancies' 0.6 eV; formation energies were 0.5 eV off for Schottky and Frenkel pairs, nearly all in halides, and a like calculation of neutral oxygen vacancies was 0.8 eV off."}, "notes": ["Charges from +4 to −6 were calculated, in a supercell of 76 atoms whose images lie 9.8 Å apart. There, at one mean-value k-point, away from Γ, VASP relaxed 85 defect structures with PBEsol, and then, with r²SCAN, the best at each charge that the defect held. A relaxation stops, often at its first step in the second functional, once it is predicted to gain under 4 meV more in the first or 8 meV in the second, and that gain is counted. One that runs out of steps may have up to 50 meV left. The size correction (after Kumagai and Oba) uses a static permittivity of 17 to 25 by axis.", "The band edges are HSE06's, by our DFT code, 4.5 eV apart. Aligned by the mean electrostatic potential, HSE06's valence-band top lies 0.75 eV below r²SCAN's, and its conduction-band bottom 0.39 eV above r²SCAN's, whose gap is 3.39 eV with the supercell's settings. These values leave out spin–orbit coupling, which narrows the ground state's gap by 0.09 eV. Unless it is said below, a deep level stays put while those edges move, so its depth changes by that edge's shift.", "Only the nearest neighbours are listed, so longer bonds may be left out.", "The remaining notes are on the crystal's structure and ground state.", "In a wide-gap oxide of Ti, V, Nb, Ta, Mo or W, the gap in r²SCAN is typically 0 to 15% below the measured edge of absorption, by our tests."], "caution": "Some of these results are doubtful; see the notes after them.", "values": {"stable_charges": null, "transition_levels": null}, "structure": {"cell": {"a": 9.762, "c": 9.324}, "sites": [["Y", "18f", 0.0419, 0.2545, 0.6439], ["W", "3a", 0, 0, 0], ["O", "18f", 0.0318, 0.2234, 0.4002], ["O", "18f", 0.0374, 0.1824, 0.8878]], "relaxed_in": "r²SCAN", "starting_structure": "a measured one from the Crystallography Open Database"}, "ground_state": {"method": "r²SCAN", "program": "our DFT code", "energy_above_hull_meV_per_atom": 0, "magnetic_order": "none"}, "notes_on_the_results": {"notes": ["The defect's levels aren't settled, since at a charge of −4 a run didn't finish or didn't settle.", "The study goes on without counting those runs of the defect, so none of the numbers below is settled. As the Fermi level rises through the gap, the defect's charge goes from +4 to +3, then +1, then −1, then −2, then −3, then −6. (+4/+3) lies 0.56 eV above the valence-band top and 3.97 eV below the conduction-band bottom. (+3/+1) lies 1.26 eV above the valence-band top and 3.27 eV below the conduction-band bottom. It takes more than one electron at once (negative U), and there the charge +2 lies 0.49 eV higher. (+1/−1) lies 1.80 eV above the valence-band top and 2.74 eV below the conduction-band bottom. It takes more than one electron at once, but there the charge 0 lies 0.07 eV higher, so near that a negative U isn't shown. (−1/−2) lies 1.92 eV above the valence-band top and 2.62 eV below the conduction-band bottom. (−2/−3) lies 2.14 eV above the valence-band top and 2.39 eV below the conduction-band bottom. (−3/−6) lies 2.35 eV above the valence-band top and 2.19 eV below the conduction-band bottom. It takes more than one electron at once (negative U), and there the charge −4 lies 0.22 eV higher and −5 lies 0.13 eV higher with its hole self-trapped (and its self-interaction taken out).", "At a charge of −6, its 6 nearest O (at first 1.94 Å away) move about 0.5 Å outwards. At a charge of −3, with one unpaired electron and 90% of the atoms' spin on two O, its 6 nearest O (at first 1.94 Å away) move by up to 0.6 Å outwards and 0.1 Å inwards, and two O have formed a bond of 1.36 Å. At a charge of −2, one O atom nearby moves 1.6 Å towards the site, and then has 2 O at 1.49 Å. At a charge of −1, with one unpaired electron and 53% of the atoms' spin on one O, one O atom nearby moves 2.0 Å, into the empty site, and then has 2 O at 1.43 to 1.48 Å. At a charge of +1, with one unpaired electron and 70% of the atoms' spin on three O, one O atom nearby moves 1.7 Å, and then has 1 O at 1.43 Å, while one other O atom moves 1.6 Å, and 5 atoms have between them formed 3 O–O bonds of 1.43 Å.", "Formation energy, not settled: 7.18 eV with the Fermi level in mid-gap (3.23 eV at the valence-band top and −6.19 eV at the conduction-band bottom), under the conditions of growth that favour the defect most, with a chemical potential, counted from the element at 0 K, of −7.54 eV for W, in equilibrium with O₂ gas at 1000 K and 1 bar and solid Y₂O₃ from the Materials Project. Under the conditions that favour it least, it costs 7.54 eV more. Where the energy is below zero, the defect would form until it had moved the Fermi level.", "At a charge of −5 the defect can capture an electron from the conduction-band bottom, which frees 2.31 eV. Its luminescence isn't settled, since its levels aren't, so these numbers are only for information. The atoms then move, by 2.3 amu^½ Å in mass-weighted distance, and give 1.22 eV to phonons, so the emission peaks at 1.10 eV. Of that relaxation, 0.48 eV is the correction for the cell's size, mostly for the ions' polarisation beyond it. The motion and its forces are only those within the cell. By the forces that set off that motion, the phonons' mean energy is 49 meV, and so the Huang–Rhys factor is 25. That makes the band 0.58 eV wide at half its height in the cold, and 0.67 eV at 300 K. The two states' parabolas cross 0.25 eV up, which is the classical barrier to capture without light. Any error in HSE06's gap passes into these energies. This capture is at the level (−5/−6), 2.22 eV above the valence-band top and 2.31 eV below the conduction-band bottom. That isn't among the levels above, since the state at a charge of −5 misses being stable by 0.13 eV where it comes nearest. In that state the hole traps itself. 73% of its orbital is on one O. The O's 3 bonds to Y, of 2.13 to 2.30 Å, lengthen by between 0.12 and 0.18 Å.", "At a charge of +4, +2 and −4 at least one starting structure didn't settle, or rearranged the whole cell, and is left out. At a charge of −4 or above, the vacancy's holes can bond the anions around it in many ways. So further starting structures brought those anions together, or moved one towards the empty site. The most promising new structures, if any, were also relaxed in r²SCAN, and count where it finds them clearly lower. A still lower one isn't ruled out. At a charge of −6 the correction for the cell's size is 3.7 eV. It takes the charge as a point, and hasn't been tested here at so high a charge, so what rests on that state is less sure than usual."]}, "run_times": {"this_property": ["Our DFT code, r²SCAN single point (19 atoms, 54 k-points): 8 s on 4 vCPUs (Intel Xeon).", "Our DFT code, HSE06 single point with band energies (19 atoms, 3×3×3 k-mesh, bands at 4 k-points): 59 s on 16 vCPUs (AMD EPYC).", "Our DFT code, r²SCAN single point with band energies (19 atoms, 100 k-points, bands at 4 k-points): 12 s on 4 vCPUs (AMD EPYC).", "Our DFT code, r²SCAN DFPT Γ-point phonons, permittivity and Born charges with their ground state (19 atoms, 54 k-points, further k-points of its own for the field's response): 30 s on 16 vCPUs (AMD EPYC).", "pydefect, finite-size charge corrections, 95 runs: 1 to 4 s each on 4 vCPUs, summing to 3.9 min.", "Its runs, timed or not, include those on the perfect crystal, and any on an element, but not those behind its hull of competing phases."]}}